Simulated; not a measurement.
{"formula": "PbI2", "space_group": "P6_3mc", "property": "orbital make-up of the electronic states", "method": {"name": "r²SCAN+rVV10, with Löwdin's projections of the states", "program": "our DFT code", "known_error": "In our tests on 61 crystals, our DFT code and VASP agreed within 0.05 eV on a centre and 1 point on a share nine times in ten, but another choice of orbitals often changes a share by 10 to 60% of itself, and typically moves a centre by 0.1 eV, or by 0.3 for an early metal's d and 0.7 for a metal's p."}, "notes": ["Our DFT code projects the states on free atoms' orbitals, made orthogonal by Löwdin's method, and our own script averages over energy, so counts and shares are approximate.", "A shell's centre is the mean energy of the middle 80% of its filled states, over all its element's atoms, and its marks are the means around their 10% and 90% points. Its count includes its share of the bonds, so a formally empty shell has one too.", "Energies are from the valence-band top, and states are counted down to −17 eV. A shell may have gaps between its marks, so its centre is a mean and needn't be a level. Weight in a distant band can pull a mark far out, and the centre too.", "The shares of the highest filled and the lowest empty state are means over any states that are degenerate with them. Those within 0.3 eV can differ, since a flatter band nearby can outweigh that state.", "The rest of the states lies in shells that aren't named, such as most elements' outer s, or in no orbital, as between the atoms.", "These states are calculated without spin–orbit coupling, which would split I 5p and Pb 6p.", "The remaining notes are on the crystal's structure and ground state.", "Without spin–orbit coupling, the gap in r²SCAN+rVV10 of a halide of Tl or Pb is typically about 10% too narrow.", "With spin–orbit coupling a gap in r²SCAN+rVV10 is usually too narrow, so it needn't be nearer the real one than the gap without."], "values": {"filled_shells": {"Pb 6s": {"electrons_per_atom": 2.0, "centre_eV": -6.92, "lower_mark_eV": -8.5, "upper_mark_eV": -1.4}, "Pb 6p": {"electrons_per_atom": 1.6, "centre_eV": null, "lower_mark_eV": null, "upper_mark_eV": -1.5}, "I 5p": {"electrons_per_atom": 5.3, "centre_eV": -1.56, "lower_mark_eV": -3.1, "upper_mark_eV": -0.5}}, "shares_within_0.3_eV_of_the_valence_band_top_percent": {"I 5p": 84, "Pb 6s": 14, "Pb 6p": 1, "the rest": 1}, "shares_within_0.3_eV_of_the_conduction_band_bottom_percent": {"Pb 6p": 78, "I 5p": 8, "the rest": 14}, "shares_of_the_highest_filled_state_percent": {"I 5p": 83, "Pb 6s": 15, "the rest": 2}, "shares_of_the_lowest_empty_state_percent": {"Pb 6p": 82, "I 5p": 2, "the rest": 17}}, "structure": {"cell": {"a": 4.559, "c": 14.138}, "sites": [["Pb", "2b", "1/3", "2/3", 0], ["I", "2a", 0, 0, 0.1331], ["I", "2b", "1/3", "2/3", 0.3669]], "relaxed_in": "r²SCAN+rVV10", "starting_structure": "a measured one from the Crystallography Open Database"}, "ground_state": {"method": "r²SCAN+rVV10", "program": "our DFT code", "energy_above_hull_meV_per_atom": 0, "magnetic_order": "none"}, "notes_on_the_results": {"notes": ["Part of Pb 6p lies far down, among the s bands, which pull its lower mark down to −11.2 eV, and can pull its centre too, which comes out at −3.21 eV, so neither is given as a value."]}, "run_times": {"this_property": ["Our DFT code, r²SCAN+rVV10 single point with density of states (6 atoms, 147 k-points, 784-point k-mesh for the density of states): 15 s on 16 vCPUs (AMD EPYC)."]}}